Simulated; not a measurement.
{"formula": "Sr2CaWO6", "space_group": "P2_1/c", "property": "point defect", "of": {"defect": "Sr on Ca's site"}, "method": {"name": "DD-RSH-CAM supercell at one k-point, with the atoms held where r²SCAN left them after a search in PBEsol, and corrected for its size", "program": "VASP 6.6.1, with our DFT code for the band gap and the permittivities, and pydefect 0.10.1 for the correction"}, "notes": ["Charges from +4 to −2 were calculated, in a supercell of 80 atoms whose images lie 11.5 Å apart. There, at one mean-value k-point, away from Γ, VASP relaxed 22 defect structures with PBEsol, and then, with r²SCAN, the best at each charge that the defect held. A relaxation stops, often at its first step in the second functional, once it is predicted to gain under 4 meV more in the first or 8 meV in the second, and that gain is counted. One that runs out of steps may have up to 50 meV left. The size correction (after Kumagai and Oba) uses a static permittivity of 19 to 21 by axis.", "An electron that might trap itself beside it wasn't sought. This Sr has no valence electron left to give once the defect's charge is 0, so at +2 the further holes are on the host's atoms. Only the nearest neighbours are listed, so longer bonds may be left out.", "The remaining notes are on the crystal's structure and ground state.", "In a wide-gap oxide of Ti, V, Nb, Ta, Mo or W, the gap in r²SCAN is typically 0 to 15% below the measured edge of absorption, by our tests."], "caution": "Some of these results are doubtful; see the notes after them.", "values": {"host_band_gap_eV": 6.0, "stable_charges": null, "transition_levels": [{"charges": "+2/+1", "above_valence_band_eV": null, "below_conduction_band_eV": null}, {"charges": "+1/0", "above_valence_band_eV": 1.94, "below_conduction_band_eV": 4.06}]}, "structure": {"cell": {"a": 5.759, "b": 5.876, "c": 10.026, "beta": 125.22}, "sites": [["Sr", "4e", 0.2391, 0.0426, 0.7485], ["Ca", "2a", 0, 0, 0], ["W", "2d", 0.5, 0, 0.5], ["O", "4e", 0.1918, 0.1874, 0.4602], ["O", "4e", 0.2691, 0.7325, 0.4524], ["O", "4e", 0.3557, 0.0271, 0.2733]], "relaxed_in": "r²SCAN", "starting_structure": "a measured one from the Crystallography Open Database"}, "ground_state": {"method": "r²SCAN", "program": "our DFT code", "energy_above_hull_meV_per_atom": 0, "magnetic_order": "none"}, "notes_on_the_results": {"notes": ["VASP then ran DD-RSH-CAM on three of the defect's structures and on the perfect cell, with the atoms held. Those are the states that were stable in r²SCAN or might become so, and the hybrid hasn't tested any other charge. The valence-band top is the perfect cell's highest level, moved by r²SCAN's step from its k-point to the true top, and the gap of 6.0 eV is DD-RSH-CAM's by our DFT code. These values leave out spin–orbit coupling, which narrows the ground state's gap by 0.04 eV. DD-RSH-CAM's share of exact exchange falls from 100% at short range to 25% at long range, which is the inverse of the crystal's electronic permittivity, and is half way between at 0.3 Å. Where a band edge is made of d levels whose shell isn't full, DD-RSH-CAM's gap can be far too wide: by 1 to 3 eV in the monoxides from MnO to NiO (Liu et al., 2020, J. Phys.: Condens. Matter 32, 015502). In our tests it is 0.7 eV too wide in TiO₂, whose shell is empty, and in LiCoO₂, whose cobalt has no moment, it is 6.5 eV where HSE06 gives 4.2.", "As the Fermi level rises through the gap, the defect's charge seems to go from +2 to +1, then 0. (+2/+1) isn't settled, and came out 1.88 eV above the valence-band top and 4.12 eV below the conduction-band bottom. (+1/0) lies 1.94 eV above the valence-band top and 4.06 eV below the conduction-band bottom. No negative state was found to be stable in the gap.", "At a charge of 0, it has 6 O at 2.37 to 2.40 Å, where Ca had 6 O at 2.30 Å. At a charge of +1, with one unpaired electron and 87% of the atoms' spin on two O, it has 6 O at 2.36 to 2.48 Å, where Ca had 6 O at 2.30 Å. At a charge of +2, it has 6 O at 2.37 to 2.51 Å, where Ca had 6 O at 2.30 Å, and one O atom has moved 1.2 Å off its site, and two O have formed a bond of 1.50 Å.", "At a charge of +2, DD-RSH-CAM leaves a force of 0.9 eV/Å, net of any in the perfect cell, on an atom, so that state might gain up to some tenths of an eV by relaxing. With self-interaction taken out, the study in r²SCAN traps a hole 1.03 eV from the valence-band top, at a charge of +1. Methods can differ by half an eV or more on such a carrier, even on one structure.", "These further numbers aren't settled. In r²SCAN, a state at a charge of +3 lies 0.36 eV below the two that cross at (+2/+1). That study leaves it out, since it can't put a further, loosely held hole on the same footing as the trapped first one, and the hybrid hasn't tested that charge. That leaves the list of stable charges and the level (+2/+1) unsettled.", "In the study in r²SCAN, the last hole at a charge of +2 is bound hardly more deeply, if at all, than one that traps itself in the perfect crystal, which gains 0.88 eV with its self-interaction avoided. So it may belong or pass to the host, and that charge may not be stable."], "on_the_method": {"known_error": "This sort of defect wasn't checked systematically, but donors' levels deeper than 0.1 eV were 0.4 eV from measured ones on average, and anion vacancies' 0.2 eV."}}, "run_times": {"this_property": ["Our DFT code, r²SCAN DFPT permittivity and Born charges with their ground state (20 atoms, 36 k-points, further k-points of its own for the field's response): 23 s on 16 vCPUs (AMD EPYC).", "Our DFT code, RPA@r²SCAN dielectric matrix at one q-point with its ground state (20 atoms, 2 k-points, 1,156 empty bands, 150 eV screening cutoff): 34 s on 16 vCPUs (AMD EPYC).", "Our DFT code, DD-RSH-CAM single point (20 atoms, 24 k-points): 67 s on 16 vCPUs (AMD EPYC).", "Our DFT code, DD-RSH-CAM's screened stand-in single point with band energies (20 atoms, 24 k-points, bands at 5 k-points): 2.3 min on 16 vCPUs (AMD EPYC).", "Our DFT code, r²SCAN single point (20 atoms, 36 k-points): 10 s on 4 vCPUs (Intel Xeon).", "Our DFT code, HSE06 single point with band energies (20 atoms, 24 k-points, bands at 5 k-points): 2.0 min on 16 vCPUs (AMD EPYC).", "Our DFT code, r²SCAN single point with band energies (20 atoms, 64 k-points, bands at 4 k-points): 17 s on 4 vCPUs (AMD EPYC).", "Our DFT code, r²SCAN DFPT Γ-point phonons, permittivity and Born charges with their ground state (20 atoms, 36 k-points, further k-points of its own for the field's response): 57 s on 16 vCPUs (AMD EPYC).", "pydefect, finite-size charge corrections, 26 runs: 2 to 3 s each on 4 vCPUs (AMD EPYC), summing to 63 s.", "Its runs, timed or not, include those on the perfect crystal, and the semilocal search for the defect's structures."]}}